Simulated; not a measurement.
{"formula": "Na2TiGeS5", "space_group": "Cmc2_1", "property": "refractive index and optical absorption", "method": {"name": "r²SCAN by independent particles, moved to HSE06's gap, without excitons, local fields, phonons or spin–orbit coupling", "program": "dft", "known_error": "In our tests on 54 crystals with direct gaps over 1.2 eV, it missed the refractive index measured below the gap by 3% on average, while Abbe numbers were about a quarter too high, and absorption near the edge was often only half the measured."}, "notes": ["The onsets share the error of HSE06's gap. In our tests on 150 semiconductors to which it gave 1 to 4 eV, HSE06 missed the measured gap by 0.3 eV on average, and was up to about 1 eV too narrow in ionic ones.", "Coordinates of k are in the reciprocal axes of the conventional cell.", "The remaining notes are on the crystal's structure and ground state.", "The gap in r²SCAN is typically 20 to 30% too narrow, by our tests."], "structure": {"cell": {"a": 3.57, "b": 17.133, "c": 12.598}, "sites": [["Na", "4a", 0, 0.1074, 0], ["Na", "4a", 0, 0.1255, 0.3491], ["Ti", "4a", 0, 0.2272, 0.6232], ["Ge", "4a", 0, 0.4325, 0.2398], ["S", "4a", 0, 0.052, 0.6274], ["S", "4a", 0, 0.2848, 0.9984], ["S", "4a", 0, 0.3038, 0.2626], ["S", "4a", 0, 0.3508, 0.6653], ["S", "4a", 0, 0.4943, 0.3862]], "relaxed_in": "r²SCAN", "starting_structure": "a calculated one from the Alexandria database"}, "values": {"refractive_index_at_long_wavelengths": 2.42, "electronic_permittivity": 5.83, "refractive_index_at_589_nm": 2.65, "refractive_index_at_589_nm_by_polarisation": {"along a": 2.78, "along b": 2.63, "along c": 2.53}, "birefringence_at_long_wavelengths": 0.131, "birefringence_at_589_nm": 0.251, "abbe_number": null, "onset_of_direct_absorption_at_1_per_μm_eV": 2.57, "onset_above_band_gap_eV": 0.43, "onset_of_direct_absorption_at_10_per_μm_eV": 2.87, "direct_absorption_at_589_nm_per_μm": 0, "efficiency_of_an_ideal_solar_cell_0.5_μm_thick_by_direct_absorption_percent": 12.2}, "ground_state": {"method": "r²SCAN", "program": "dft", "energy_above_hull_meV_per_atom": 32, "magnetic_order": "none"}, "notes_on_the_results": {"notes": ["Every transition is moved up by 0.75 eV, which makes the least direct gap 2.15 eV, as in HSE06. That is also its band gap, to within 0.02 eV.", "The transition across r²SCAN's least direct gap, at the zone-boundary point k = (0, 1, 0), is forbidden or nearly so: its Kane energy 2|p|²/m is under 0.01 eV. The first transition at that point whose mean Kane energy is 1 eV or more lies 1.04 eV higher.", "Direct absorption that is under 1 per μm, but can still matter in a thick piece, begins at the least direct gap of 2.15 eV.", "Some polarisation reaches 1 per μm at 2.29 eV, and at 2.66 eV all of them do, a spread of 0.37 eV. By axis, it is first reached at 2.29 eV along a, 2.66 eV along b and 2.64 eV along c. In between, the strongest absorption falls back to 1.5 per μm, at 2.52 eV.", "Up to 9 eV, the mean ε₂, smoothed by 0.1 eV, has 5 peaks, of which the lowest in energy and the most prominent are 4.3 at 3.2 eV, 6.7 at 3.7 eV, 6.6 at 5.4 eV and 6.2 at 6.8 eV.", "The mean index rises by 0.2853 from 656 to 486 nm, for an Abbe number of 5.8, which doesn't count, since the crystal absorbs at or near those wavelengths.", "Sunlight (AM1.5G) offers 11.7 mA/cm² above the band gap of 2.14 eV, of which a film 500 nm thick on a mirror, with no reflection at its front, absorbs 7.3. With only the radiative loss of a perfect absorber with that gap, a film's efficiency would be 12.2%."]}, "run_times": {"this_property": ["HSE06 single point with band energies (18 atoms, 81 k-points, bands at 3 k-points): 51 s on 32 vCPUs (Intel Xeon).", "r²SCAN single point with independent-particle optics (18 atoms, 81 k-points, 157 bands, k·p interpolation between the k-points): 2.1 min on 4 vCPUs (Intel Xeon).", "r²SCAN single point with independent-particle optics (18 atoms, 81 k-points, 1 k-point for the optics, 36 empty bands): 53 s on 4 vCPUs (Intel Xeon).", "Together these used 39 vCPU-minutes."]}}